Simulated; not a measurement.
{"formula": "BaV3O8", "space_group": "P-1", "property": "magnetic ordering temperature, exchange couplings and magnons", "method": {"name": "r²SCAN+U (U = 1 eV on V) fit to collinear orders' energies, with a classical Monte Carlo", "program": "The DFT code and UppASD 6.0.2", "known_error": "On oxides and fluorides with a U it was mostly too low, and came within a quarter of the measured ordering temperature for 7 of 9 in our first test but only 1 of 11 in a second, where it gave 0.1 to 2 times the measured one, and it was far too high for a ferromagnetic iodide."}, "notes": ["These values belong to the calculated collinear order, which may well not be the real one, and another order would have others.", "The couplings are from the energies of collinear orders, with the relaxed crystal held. 14 runs were made, in cells of up to 24 atoms. The k-meshes have 36 to 40 points.", "The model leaves out anisotropy, which can hold a collinear order against a small gain.", "The Curie–Weiss temperature is much rougher than an ordering temperature, and can have the wrong sign where couplings compete.", "A coupling's neighbours are the number of such pairs that an atom of its first site has, on average.", "With the same couplings, quantum spins S would have mean-field and Curie–Weiss temperatures (S + 1)/S times as large as these classical ones.", "With a U the couplings and magnons may still be too strong. Classical spins order too low, which can hide that in the temperature.", "An element's sites are numbered as they come in the structure.", "The remaining notes are on the crystal's structure and ground state.", "r²SCAN+U can choose the wrong magnetic order, or give one to a crystal that really has none.", "A U can give moments to a compound with one d electron that really has none, as it does the metal SrVO₃, and VO₂, whose ions really pair.", "With a U, an order of the d orbitals can distort a crystal far more than it really does."], "caution": "Some of these results are doubtful; see the notes after them.", "values": {"curie_temperature_K": null, "mean_field_temperature_K": null, "curie_weiss_temperature_K": 8.6, "model_keeps_the_order": false, "magnon_bandwidth_meV": null, "mean_spins_with_what_they_induce_μB": {"V1": 1.0}, "chief_couplings": [{"pair": "V1–V1", "distance_Å": 5.03, "neighbours": 2, "J_meV": 0.14}, {"pair": "V1–V1", "distance_Å": 5.05, "neighbours": 2, "J_meV": 0.87}, {"pair": "V1–V1", "distance_Å": 5.06, "neighbours": 2, "J_meV": 0.12}, {"pair": "V1–V1", "distance_Å": 7.81, "neighbours": 4, "J_meV": 0.0}, {"pair": "V1–V1", "distance_Å": 7.86, "neighbours": 2, "J_meV": 0.0}, {"pair": "V1–V1", "distance_Å": 9.28, "neighbours": 2, "J_meV": -0.01}]}, "measured": ["Measured on BaV3O8 (P21/m): Curie-Weiss temperature -26 K (from the magnetic susceptibility, on a polycrystal)."], "structure": {"cell": {"a": 5.028, "b": 5.046, "c": 7.808, "alpha": 89.72, "beta": 71.23, "gamma": 60.32}, "sites": [["Ba", "1a", 0, 0, 0], ["V", "1g", 0, 0.5, 0.5], ["V", "2i", 0.4769, 0.7651, 0.2842], ["O", "2i", 0.1216, 0.758, 0.3437], ["O", "2i", 0.2156, 0.5245, 0.6477], ["O", "2i", 0.3642, 0.3169, 0.9441], ["O", "2i", 0.4076, 0.1292, 0.3394]], "relaxed_in": "r²SCAN+U (U = 1 eV on V)", "starting_structure": "a calculated one from the Alexandria database"}, "ground_state": {"method": "r²SCAN+U", "program": "dft", "energy_above_hull_meV_per_atom": 54, "magnetic_order": "ferromagnetic", "kind_of_order_is_decided_in_this_method": false}, "notes_on_the_results": {"notes": ["They are fitted to E = −Σ J e·e over pairs of unit vectors, so a positive J favours parallel spins. There are 7 couplings, out to 9.3 Å, which take in those of longer bonds. The fit has no separate term for 3 bonds within that reach. They have as many terms as there are energies, so nothing tests the fit.", "All of one atom's couplings add up to: V1 +2.22 meV.", "Cooled in UppASD, the model ends in another collinear order, 0.02 meV per spin below this order. That gain is 1.7% of the cooled state's energy. In that state the V1–V1 pairs at 7.81 Å that are parallel in this order have a mean cosine of −1.00, and the V1–V1 pairs at 9.28 Å that are parallel in this order have a mean cosine of −1.00.", "In a classical Monte Carlo (UppASD) the cooled state orders at 4.1 K, against 8.8 K in mean field. Since that state isn't the collinear order that was calculated, neither of its temperatures is given as a value. In one direction its order has next to no stiffness, since its layers or chains are hardly coupled or since couplings cancel, and a lone layer or chain of such spins never quite orders. So the Monte Carlo's figure is only an estimate: the temperature at which the order spreads across the finite sample that was simulated, or across one of its layers. Whether and where the real crystal orders would depend on its anisotropy and on quantum fluctuations, which are left out.", "The remaining notes are on the crystal's structure and ground state.", "The crystal's relaxation began in space group R-3 with 12 atoms in the primitive cell, and didn't keep that symmetry.", "The crystal lies 54 meV per atom above another structure of this formula, one from the Materials Project in space group P2_1/m.", "The magnetic order is undecided, since the lowest states are too close to rank with confidence."]}, "run_times": {"this_property": ["r²SCAN+U single point, 14 runs (24 atoms, spin-polarised): from 7 s to 16 s (both of those: 36 k-points) on 16 vCPUs (AMD EPYC), summing to 2.8 min.", "UppASD, classical Heisenberg Monte Carlo temperature scan with the model's ground state (1 spin and 7 couplings per cell, supercells of some thousands of spins): 28 s on 16 vCPUs (AMD EPYC).", "Together these used 52 vCPU-minutes."]}}